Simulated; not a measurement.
{"formula": "CsNpSbO6", "space_group": "Imma", "property": "relaxed structure and formation energy", "method": {"name": "r²SCAN", "program": "dft", "known_error": "On compounds of Pa to Cm in our tests, with or without rVV10, it missed over 50 measured formation enthalpies by 0.07 to 0.08 eV per atom and 147 volumes by 2.2% on average."}, "notes": ["A learned potential took the relaxation's first steps, and DFT finished it. No distortion of lower symmetry was looked for, except any that an order of spins or orbitals brings, so the crystal may be unstable against one.", "The values with spin–orbit coupling rest on a further run, with no atom moved and the spins started along c. All the others leave it out. With Pa to Cm we haven't tested the coupling's effect on the formation energy against measurement, and it can differ much between functionals and between programs.", "The hull is built from a list of measured and predicted phases of these elements, in the same method. Most of those were relaxed by a learned potential and then loosely by DFT, which in a few left the potential's cell as it was.", "In our tests the cohesive energies of Th to Cm missed by up to 1 eV per atom.", "A label such as O1 counts that element's sites, in the structure's order.", "The formation energy is relative to bcc Cs, α-Np, rhombohedral Sb and O₂ molecules.", "Our list of phases has no other structure of this formula, so none was compared.", "A partly filled 5f shell has several states in r²SCAN, and a calculation can end in one that is up to 0.1 eV per atom above the lowest, with another gap and another ranking of the magnetic orders.", "The moments on neptunium are the spins alone, without the orbital moment, which opposes the spin and is usually as large or larger. The real moments on neptunium, and their order, may be quite different, or they may vanish.", "Neptunium has no stable isotope, so this crystal is radioactive.", "With spin–orbit coupling a gap in r²SCAN is usually too narrow, so it needn't be nearer the real one than the gap without.", "r²SCAN can choose the wrong magnetic order, or give one to a crystal that really has none."], "structure": {"cell": {"a": 7.309, "b": 7.825, "c": 10.727}, "sites": [["Cs", "4e", 0, 0.25, 0.6146], ["Np", "4a", 0, 0, 0], ["Sb", "4c", 0.25, 0.25, 0.25], ["O", "4e", 0, 0.25, 0.3159], ["O", "4e", 0, 0.25, 0.9307], ["O", "16j", 0.196, 0.0683, 0.1254]], "relaxed_in": "r²SCAN", "before_relaxation": {"source": "a calculated one from the Alexandria database", "space_group": "Imma", "cell": {"a": 7.395, "b": 7.901, "c": 10.865}, "sites": [["Cs", "4e", 0, 0.25, 0.6154], ["Np", "4a", 0, 0, 0], ["Sb", "4c", 0.25, 0.25, 0.25], ["O", "4e", 0, 0.25, 0.3186], ["O", "4e", 0, 0.25, 0.933], ["O", "16j", 0.1943, 0.0677, 0.1253]]}}, "values": {"formation_energy_eV_per_atom": -2.371, "energy_above_hull_meV_per_atom": 0, "cohesive_energy_eV_per_atom": 5.11, "band_gap_eV": 1.69, "gap_is_direct": true, "least_direct_gap_eV": 1.69, "density_g_per_cm3": 6.36, "volume_Å3_per_atom": 17.04, "magnetic_order": "antiferromagnetic", "kind_of_order_is_decided_in_this_method": true, "net_moment_μB_per_formula_unit": 0.0, "formation_energy_with_spin_orbit_eV_per_atom": -2.399, "band_gap_with_spin_orbit_eV": 1.53, "dimensions_of_bonding": 3, "is_polar": false, "nearest_neighbours_Å": {"Sb–O": 1.96, "Np–O": 2.04, "Cs–O": 3.2}, "neighbours": {"Cs": "12 O at 3.20 to 3.69 Å [6 more O at 3.98 to 4.00 Å]", "Np": "6 O (4 at 2.04 and 2 at 2.09 Å) [NpO₆ octahedron]", "Sb": "6 O (2 at 1.96 and 4 at 1.99 Å) [SbO₆ octahedron, angles 87 to 93°]", "O1": "2 Sb at 1.96 Å (138° apart) and 1 Cs at 3.20 Å", "O2": "2 Np at 2.09 Å (138° apart) and 3 Cs (1 at 3.39 and 2 at 3.69 Å)", "O3": "1 Sb at 1.99 Å, 1 Np at 2.04 Å and 2 Cs at 3.34 and 3.69 Å"}, "shortest_distances_of_other_pairs_Å": {"Sb–Sb": 3.65, "Np–Sb": 3.79, "Np–Np": 3.91}, "lowest_mixture_of_other_formulas": [{"formula": "Cs2Sb4O11", "space_group": "C2/m", "share_of_atoms": 0.472, "formation_energy_eV_per_atom": -1.69}, {"formula": "Cs2Np2O7", "space_group": "Pbam", "share_of_atoms": 0.306, "formation_energy_eV_per_atom": -2.848, "structure_is_by_analogy": true}, {"formula": "NpO3", "space_group": "I4/mcm", "share_of_atoms": 0.222, "formation_energy_eV_per_atom": -2.971, "structure_is_by_analogy": true}], "energy_above_that_mixture_meV_per_atom": -43}, "notes_on_the_results": {"notes": ["Through its 6 O, Np shares corners with 2 Np (Np–O–Np 138°) and 4 Sb. Through its 6 O, Sb shares corners with 4 Np and 2 Sb (Sb–O–Sb 138°). That count leaves out Cs.", "The relaxed crystal is itself among the listed phases, one built by analogy with a form of CsUSbO₆.", "The band gap is direct, at the zone-boundary point k = (0, 0, 1). The valence bands are as high at the zone-boundary point k = (0.5, 0, 0.5), to within 0.01 eV. r²SCAN puts the filled 5f levels of neptunium too high and the empty ones too low, so the real gap may be much wider than r²SCAN's, as it was by 1.5 to 2 eV in our tests of three dioxides. Here k is in the reciprocal axes of the conventional cell."]}, "run_times": {"relaxation_and_ground_state": ["The learned potential PET-OMat, first guess at the structure, which DFT may not use (18 atoms): 10 s on 4 vCPUs (Intel Xeon).", "r²SCAN single point, 8 runs: from 7 s (18 atoms, 3×3×3 k-mesh, light settings) to 49 s (36 atoms, 16 k-points, spin-polarised, light settings) on 4 vCPUs, summing to 3.9 min.", "r²SCAN single point, 14 runs (spin-polarised): from 12 s to 47 s (both of those: 36 atoms, 16 k-points, light settings) on 16 vCPUs, summing to 6.6 min.", "r²SCAN relaxation (18 atoms, 45 k-points, spin-polarised, 6 steps): 53 s on 16 vCPUs (AMD EPYC).", "r²SCAN single point with band energies, 3 runs (18 atoms, spin-polarised): from 21 s (3×3×3 k-mesh, bands at 14 k-points) to 46 s (5×5×5 k-mesh, bands at 79 k-points) on 16 vCPUs (AMD EPYC), summing to 1.8 min.", "r²SCAN+SOC single point with band energies, 2 runs (18 atoms, 3×3×3 k-mesh): 72 s (bands at 14 k-points) and 3.3 min (with a search for the band edges over many further k-points) on 16 vCPUs (AMD EPYC).", "Together these used 3.9 vCPU-hours."]}}